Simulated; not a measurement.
{"subject": "Segregation of Sb in place of Si to the metastable form of the coincidence interface of tetragonal MoSi2(110) with O-terminated α-quartz SiO2(0001)", "series": ["Guests in place of Si at the metastable form of the coincidence interface of tetragonal MoSi2(110) with O-terminated α-quartz SiO2(0001), in which the guest changes", "Sb in place of Si at the interfaces of MoSi2 (C11b), in which the other material or the faces that meet changes"], "method": "Plane-wave PAW r²SCAN, at a cutoff of 540 eV, with no spin–orbit coupling, zero-point energy or entropy. The periodic cell has 260 sites and one guest for every 1.59 nm² of the interface, 13.6 Å from its images. Its size is fixed, and its second interface, whose atoms are held, is 11.6 Å away across the MoSi2. The learned potential PET-MAD proposed forms at the interface from 94 starts. r²SCAN relaxed 10 of those forms, mostly the likeliest to be lowest. The perfect crystal, in a cell of 81 sites, was searched likewise. Throughout, the perfect crystal included, the guest replaces one Si atom. It may prefer another sort of site, which isn't compared here. A guest beside a vacancy wasn't tried, and a large one may lie lower there. Nor was it tried on the sites of the SiO2 or inside that, where it may lie lower. Relaxations ran to 0.015 eV/Å, looser than the program's default, on 2 k-points with a Gaussian smearing of 0.25 eV. Each energy is a single point on 16 k-points, at a smearing of 0.15 eV, with a search for lower electronic states, extrapolated to no smearing. In those the program solves a few k-points and interpolates to the rest, which isn't its default, and the search's trials take a coarser mesh. The other cells' meshes are about as dense. The other methods are such single points on r²SCAN's lowest structures, scaled to their own volume of MoSi2: PBEsol (510 eV, lengths × 0.9978) and RPBE (510 eV, lengths × 1.0101). Neighbours are an element's atoms up to 1.25 times as far as its nearest. A segregation energy is a form's energy less that of the guest's lowest form in the perfect crystal, so a negative one means that the interface binds it. The perfect crystal's lowest form was also relaxed in r²SCAN in a cell of 432 sites. That changes its lowest energy by -0.06 eV in r²SCAN, -0.06 eV in PBEsol and -0.06 eV in RPBE, and the segregation energies count from there. Whether the guest would dissolve or precipitate isn't tested.", "known_errors": "In our tests on 6 cases at interfaces, twice the area moved the lowest segregation energy by 0.04 eV on average (8% of the mean size, and at most 0.11 eV), and the change in the work of separation by 0.07 eV on average (8% of the mean size, and at most 0.18 eV). Harder searches on other potentials found a form over 0.05 eV lower, in the bulk or at the interface, in none of 20 random cases, and on the faces in 4 of 20. None of those tests had a compound wire or SiO2. In MoSi2 and WSi2 a defect's energy can converge slowly with the cell's size. So a weak binding's sign may differ at a lower coverage. ", "lab_check": "Too few measurements could be compared to pass or fail our segregation energies at interfaces. Against the only one, a loosely measured enthalpy at Al's interface with Al₂O₃, r²SCAN bound the guest too weakly, by 57% of the measured size.", "clean_interface": {"method": "r²SCAN", "surface_cells_of_wire_and_partner": [9, 7], "angle_between_their_shortest_lattice_vectors_deg": 19.0, "wire_strain_percent": 0, "partner_principal_strains_percent": [4.4, 4.0], "wire_thickness_A": 11.6, "partner_thickness_A": 11.4, "wire_atoms_in_a_full_layer": 27, "wire_atoms_added_at_the_interface": 6, "wires_outer_layers": [{"atoms": 6, "spacing_from_the_partners_first_layer_A": 0.78}, {"atoms": 27, "spacing_from_the_partners_first_layer_A": 2.94}], "pairs_across_the_interface": {"Mo-O": {"shortest_A": 1.95, "within_2.64_A": {"pairs_per_nm2": 1.3, "mean_A": 2.05}}, "Mo-Si": {"shortest_A": 3.42}, "Si-O": {"shortest_A": 1.62, "within_2.12_A": {"pairs_per_nm2": 7.5, "mean_A": 1.64}}, "Si-Si": {"shortest_A": 2.99}}, "work_of_separation_J_m2": 5.2, "parted_face": "The faces keep the interface's own arrangement or number of atoms, so they aren't both perfect.", "work_of_adhesion_against_a_perfect_face_J_m2": 4.78, "work_of_parting_one_layer_within_the_wire_J_m2": 3.61, "bonds_that_the_partners_bare_face_formed_A": {"O-O": [1.46, 1.46, 1.59, 1.61, 1.62]}, "partner": "Every layer of it has distorted, by 0.37 to 0.95 Å.", "found_by": "learned potentials' searches over translations and the number of the wire's formula units, with the lowest forms relaxed in r²SCAN. The orientation and termination were chosen, and the interface was kept sharp.", "antisites": "The clean interface already has Mo near a site of the crystal's Si (1.1 Å from the plane). Sites here are named by their atoms in the clean cell. So a guest or vacancy in such an atom's place is really on the other sublattice, and its binding includes that antisite's removal, while the other element in its place restores the crystal's order."}, "doubts": ["Some of these results are doubtful; see the notes after them."], "in_the_perfect_crystal": [{"form": "in place of Si", "r²SCAN": {"site_without_the_guest": {"neighbours": "9 Si at a mean 2.88 Å and 5 Mo at a mean 2.60 Å", "Voronoi_volume_A3": 13.4}, "guest_to_neighbours_A": {"Mo": [2.65, 2.67, 2.67, 2.67, 2.67], "Si": [2.69, 2.72, 2.72, 2.72, 2.72, 3.22, 3.22, 3.22, 3.22]}, "guest_Voronoi_volume_A3": 14.5, "largest_move_of_the_host_A": 0.11, "guest_Bader_charge_e": -0.04}}], "at_the_interface": [{"form": "in place of Si, 0.7 Å from the plane", "such_places_per_nm2": 0.63, "r²SCAN": {"site_without_the_guest": {"neighbours": "6 Si at a mean 2.79 Å and 4 Mo at a mean 2.62 Å", "Voronoi_volume_A3": 17.2}, "guest_off_that_site_A": 1.05, "guest_to_neighbours_A": {"Si": [2.67, 2.7, 3.0, 3.03], "Mo": [2.77, 2.8, 3.11], "O": [3.13, 3.28, 3.46, 3.62, 3.75, 3.85]}, "guest_Voronoi_volume_A3": 21.7, "largest_move_of_the_host_A": 0.22, "guest_Bader_charge_e": -0.05, "segregation_energy_eV": -1.87}}, {"form": "in place of Si, 1.7 Å from the plane (the roomiest site)", "such_places_per_nm2": 0.63, "r²SCAN": {"site_without_the_guest": {"neighbours": "5 Mo at a mean 2.63 Å, 5 Si at a mean 2.87 Å and 2 O at a mean 3.62 Å", "Voronoi_volume_A3": 18.1}, "guest_off_that_site_A": 0.55, "guest_to_neighbours_A": {"Mo": [2.68, 2.77, 2.81, 2.88, 3.03], "Si": [2.72, 2.94, 3.15], "O": [3.15, 3.72, 3.88]}, "guest_Voronoi_volume_A3": 22.5, "largest_move_of_the_host_A": 0.31, "guest_Bader_charge_e": -0.24, "segregation_energy_eV": -1.86}}, {"form": "in place of Si, 1.7 Å from the plane", "such_places_per_nm2": 0.63, "r²SCAN": {"site_without_the_guest": {"neighbours": "5 Mo at a mean 2.66 Å, 4 Si at a mean 2.75 Å and 2 O at a mean 3.60 Å", "Voronoi_volume_A3": 17.6}, "guest_off_that_site_A": 0.44, "guest_to_neighbours_A": {"Mo": [2.7, 2.76, 2.77, 2.95, 2.96], "Si": [2.78, 2.84, 2.99, 3.43, 3.43], "O": [3.24, 3.5, 4.05]}, "guest_Voronoi_volume_A3": 21.2, "largest_move_of_the_host_A": 0.45, "guest_Bader_charge_e": -0.13, "segregation_energy_eV": -1.82}}, {"form": "in place of Si, 1.7 Å from the plane", "such_places_per_nm2": 0.63, "r²SCAN": {"site_without_the_guest": {"neighbours": "5 Si at a mean 2.71 Å, 4 Mo at a mean 2.63 Å and 2 O at a mean 3.64 Å", "Voronoi_volume_A3": 16.7}, "guest_off_that_site_A": 0.48, "guest_to_neighbours_A": {"Si": [2.62, 2.88, 2.88, 2.98, 3.1], "Mo": [2.73, 2.74, 2.83, 2.97], "O": [3.07, 3.69]}, "guest_Voronoi_volume_A3": 20.5, "largest_move_of_the_host_A": 0.28, "guest_Bader_charge_e": -0.12, "segregation_energy_eV": -1.69}}, {"form": "in place of Si, 1.7 Å from the plane", "such_places_per_nm2": 0.63, "r²SCAN": {"site_without_the_guest": {"neighbours": "4 Si at a mean 2.61 Å, 4 Mo at a mean 2.62 Å and 2 O at a mean 3.66 Å", "Voronoi_volume_A3": 16.7}, "guest_off_that_site_A": 0.49, "guest_to_neighbours_A": {"Si": [2.65, 2.86, 2.86, 3.03, 3.16], "Mo": [2.72, 2.75, 2.8, 2.97], "O": [3.04, 3.6]}, "guest_Voronoi_volume_A3": 20.3, "largest_move_of_the_host_A": 0.25, "guest_Bader_charge_e": -0.03, "segregation_energy_eV": -1.65}}, {"form": "in place of Si, 0.5 Å from the plane", "such_places_per_nm2": 0.63, "r²SCAN": {"site_without_the_guest": {"neighbours": "3 Si at a mean 2.59 Å and 5 Mo at a mean 2.63 Å", "Voronoi_volume_A3": 17.1}, "guest_off_that_site_A": 1.17, "guest_to_neighbours_A": {"Si": [2.71, 2.91, 2.95, 3.15], "Mo": [2.9, 2.92, 2.94, 2.94], "O": [3.22, 3.29, 3.41, 3.75, 3.77]}, "guest_Voronoi_volume_A3": 21.6, "largest_move_of_the_host_A": 0.73, "guest_Bader_charge_e": -0.16, "segregation_energy_eV": -1.43}}, {"form": "in place of Si, 0.5 Å from the plane, towards the SiO2 (the tightest site)", "such_places_per_nm2": 0.63, "r²SCAN": {"site_without_the_guest": {"neighbours": "2 O at a mean 1.63 Å", "Voronoi_volume_A3": 14.1}, "guest_off_that_site_A": 0.54, "guest_to_neighbours_A": {"O": [2.02, 2.05], "Mo": [2.68]}, "guest_Voronoi_volume_A3": 18.6, "largest_move_of_the_host_A": 0.65, "guest_Bader_charge_e": 1.13, "segregation_energy_eV": -0.02}}], "lowest_form": {"segregation_energy_eV": {"r²SCAN": -1.87, "PBEsol": -1.75, "RPBE": -1.66}, "agreement": "The methods agree on the sign. In r²SCAN, PBEsol and RPBE the interface binds the guest. They span 0.21 eV, or 11% of the largest."}, "cohesion": {"method": "The cell is parted between its two materials by 13 Å of vacuum, with a dipole correction, and relaxed. The change in the work of separation is the guest's energy on the faces less that in its lowest form at the interface (Rice and Wang's measure), so a positive one strengthens it and a negative one embrittles it. This is ideal brittle parting, with no plasticity, and it matters only as far as the guest gathers there. r²SCAN relaxed 5 of the potential's forms on the faces. The two materials stay joined at the cell's second interface.", "lab_check": "This sort missed its lab check, of the sign of a guest's effect on adhesion. With the guest in the lowest form that counted on either face, r²SCAN (in some cases r²SCAN+rVV10) had the right sign in 12 of 13 cases where it lowers a measured adhesion, and in 6 of 11 where it raises one (3 of 11 before we found values on oxides' faces unsound, and stopped counting them). With the guest kept on the wire's face those were 9 of 13 and 9 of 11. Most of the measurements are loose, and a bare face can be far more reactive than a real one.", "doubts": ["The bare oxygen-rich face is far more reactive than a real one, and the lowest way of pairing its oxygens wasn't searched for.", "Some of these results are doubtful; see the notes after them."], "with_the_guest_on_the_face_of_the_wire": {"form": "in place of Si, in the outermost plane of the face of MoSi2", "r²SCAN": {"site_without_the_guest": {"neighbours": "2 Si at a mean 2.33 Å and 2 Mo at a mean 2.87 Å"}, "guest_off_that_site_A": 0.32, "guest_to_neighbours_A": {"Si": [2.55, 2.57], "Mo": [3.08, 3.17]}, "largest_move_of_the_host_A": 0.06, "guest_Bader_charge_e": -0.13, "change_in_work_function_eV": -0.11, "segregation_energy_eV": -3.49}, "change_in_work_of_separation_eV_per_guest": {"r²SCAN": -1.62, "PBEsol": -1.53, "RPBE": -1.64}, "at_this_coverage": {"r²SCAN": {"J_m2": -0.16, "percent_of_the_clean_work": -3.1}}, "agreement": "The methods agree on the sign. In r²SCAN, PBEsol and RPBE it lowers the work of this parting, which may not be the easiest. They span 0.11 eV, or 7% of the largest."}, "with_the_guest_on_the_face_of_the_other_material": "No value is given. That parting may be the easier one.", "notes_on_the_results": {"doubts": ["In r²SCAN, PBEsol and RPBE, on the faces, the cell without the guest is magnetic, and the guest can change its moments.", "The clean MoSi2 parts more easily within itself, so this isn't where the joint would break, and its own atoms may also gain by staying on the other face.", "So its faces are metastable, and the value of a guest that disturbs them is unsure by up to about 1.0 eV."]}}, "structure": {"about": "The lowest form at the interface, relaxed in r²SCAN, in Å, from the guest outwards. The interface is normal to z.", "cell": [[13.552, 0.0, 0.0], [6.744, 11.755, 0.0], [-0.349, -0.021, 22.942]], "atoms": "Sb 0.00 0.00 0.00; Si 0.05 2.43 -1.12; Si -0.74 -2.32 1.17; Mo -2.27 1.10 -1.16; Mo 2.39 1.08 -0.97; Si -2.28 -1.56 -1.18; Si 2.40 -1.52 -1.05; Mo -0.04 -2.91 -1.09; O 2.72 0.99 1.19; O -2.15 -1.71 1.78; O 0.84 0.81 3.26; Si 1.19 0.42 -3.23; Si 2.00 1.69 2.45; O 0.18 -2.63 2.48; Mo -1.11 -0.92 -3.34; O -1.84 0.43 3.24; O 1.23 3.07 1.97; Si -1.10 1.68 -3.29; Si -2.96 -0.52 2.56; Si 1.16 -2.16 -3.28; Si 0.17 4.00 1.14; Si -0.52 0.67 4.17; O -3.95 0.35 1.57; Si -2.26 3.69 -1.05; Si 2.34 3.67 -1.10; O -1.20 3.93 2.07; Mo 4.59 -0.30 -0.01; Si -4.45 -0.33 -1.15; Mo 1.18 3.02 -3.30; Si -3.34 0.43 -3.32; Si 2.29 -4.09 -1.10; Mo 3.43 -0.88 -3.30; Si -2.29 -4.16 -1.07; Si -1.09 -3.51 -3.30; Si 3.43 1.69 -3.24; Si 0.99 -3.90 3.09; Mo 0.07 4.95 -1.09; Si -4.43 2.44 -1.05; O 3.16 2.09 3.52; Si -3.36 -2.21 -3.37; O -0.43 -0.58 5.21; Si 4.67 2.31 -1.01; Mo 0.05 -5.37 -0.40; O -0.76 2.03 5.00; O 5.08 -0.88 1.79; Mo 4.58 -2.81 -1.13; O -3.95 -1.26 3.60; O 1.35 -4.99 1.89; Mo -4.55 -2.88 -1.14; Si -1.09 4.32 -3.30; Si 0.05 -0.24 -5.56; O 2.33 -3.36 3.78; Si -5.39 1.07 1.11; Mo -3.36 3.04 -3.32; Si 3.44 -3.48 -3.29; Mo 1.16 -4.82 -3.25; Si 0.06 2.37 -5.59; Mo -2.22 1.07 -5.56; Mo 2.31 1.06 -5.56; Si -1.96 5.04 2.96; O -0.03 -4.63 4.10; Si -2.20 -1.54 -5.57; Si 2.33 -1.54 -5.57; Mo 0.06 -2.86 -5.54; Si -5.24 -3.24 1.11; O -2.71 -4.35 3.80; Si 3.43 4.32 -3.35; O 3.35 -1.53 5.40; O -1.48 -3.01 5.62; Si 5.68 0.41 -3.26; O -2.89 4.30 4.05; Si 3.64 -2.92 4.62; Mo -5.63 -0.89 -3.33; Si -0.90 -1.68 6.32; Si 1.15 5.62 -3.31; O -4.57 -4.40 2.02; Si -1.47 -4.41 4.83; O 4.92 -2.75 3.64; Si 4.31 2.25 4.63; Si -5.61 1.71 -3.28; Mo -3.35 -4.83 -3.34; Si -0.21 3.07 6.12; Mo 4.62 5.00 -1.11; O 3.88 5.26 2.37; Si 4.92 4.76 1.23; Si -5.24 -1.04 4.58; Si -6.78 -1.52 -1.10; Si -2.24 3.67 -5.58; O 0.23 4.46 5.46; Mo 6.91 1.04 -0.99; Si 2.28 3.65 -5.61; Si -4.42 -5.50 -1.06; O 4.37 0.93 5.56; Si -4.49 -0.25 -5.60; Si -3.75 -5.32 3.04; O 1.90 5.69 3.95; Si 4.55 -0.24 -5.56; Mo 5.69 3.01 -3.31; O 1.12 2.42 6.76; Si -2.20 -4.17 -5.56; Si 2.30 -4.17 -5.57; O -5.09 0.40 5.26; Si -3.35 5.64 -3.30; Si -5.61 -3.52 -3.31; O -6.60 -2.84 1.93; Si 3.80 -0.33 6.39; Si 0.44 5.81 4.64; O 5.80 2.41 4.01; Mo 0.03 4.97 -5.56; O 0.43 -2.12 7.14; Si -4.49 2.37 -5.56; Si 4.56 2.37 -5.58; O -4.14 2.83 5.73; O -2.09 -1.10 7.27; O 2.51 0.19 7.22; O 6.15 4.07 2.04; O 3.98 3.60 5.46; O -6.63 -1.02 3.74; Mo -4.48 -2.84 -5.58; Si -4.28 4.18 4.87; Mo 4.57 -2.86 -5.54; Si 0.07 -5.46 -5.59; Si 6.84 3.70 -1.11; Mo -1.09 -0.91 -7.77; Si 1.19 0.41 -7.87; O -5.19 -2.23 5.67; O 3.93 -4.11 5.69; Si -6.78 -4.20 -1.07; O -1.38 3.41 7.18; Si -1.08 1.69 -7.86; Si -4.82 1.52 6.38; Si 1.15 -2.24 -7.77; Si 6.92 3.13 3.11; Si 1.87 1.53 7.88; O -1.69 -5.69 5.76; Si -7.62 -1.86 2.75; O -3.79 0.95 7.46; O 7.84 2.01 2.40; Mo 1.17 3.03 -7.85; Si -3.34 0.43 -7.82; Mo 3.45 -0.92 -7.79; Si 5.70 5.65 -3.30; Si -1.06 -3.53 -7.88; Mo 4.55 4.97 -5.57; Si -2.94 -0.16 8.28; Si 3.42 1.71 -7.93; Si -3.35 -2.23 -7.84; Si -7.89 -2.20 -3.30; Si 1.11 -3.14 8.19; Si -6.72 -1.54 -5.57; Mo 6.81 1.05 -5.59; O 2.03 -4.30 7.50; O 4.97 -0.89 7.37; Si -1.07 4.32 -7.81; Si 3.14 -5.15 6.67; Mo -3.35 3.04 -7.78; Si -4.45 -5.47 -5.59; O 0.75 1.15 8.97; Si 4.49 4.73 6.48; Mo 1.20 -4.82 -7.77; Si 3.42 -3.52 -7.90; Si -5.72 -3.49 6.53; O 3.09 2.40 8.51; O -1.86 0.60 9.20; Si 6.79 3.67 -5.60; O 3.22 5.19 7.38; O -6.29 -4.64 5.57; Si 3.44 4.33 -7.85; O -4.51 -4.08 7.43; Si -1.92 4.50 8.26; Si 7.93 4.35 -3.33; Si -6.72 -4.18 -5.55; O 2.09 -2.28 9.17; Si 5.66 0.51 -7.86; Mo -5.58 -0.91 -7.90; Si 1.13 5.61 -7.85; Mo -3.34 -4.81 -7.77; O 7.95 4.08 3.93; O -0.09 -3.82 9.03; Mo -7.85 -4.83 -3.33; Si -5.63 1.73 -7.89; O -2.56 5.83 7.57; Si -0.48 0.90 9.97; O -4.02 -0.98 9.17; Mo 5.69 3.04 -7.82; O -7.54 -5.79 3.60; O 5.75 4.16 7.29; Si -3.40 5.63 -7.77; Si 2.17 -1.54 -9.87; Mo -2.21 1.04 -9.96; O 7.30 1.95 6.98; Si -2.18 -1.52 -9.94; Si -5.58 -3.51 -7.90; Si 0.01 -0.32 -10.34; Mo 2.29 1.05 -10.04; O -3.05 3.78 9.15; O -0.61 4.91 9.14; Mo 0.02 -2.88 -10.01; Mo 9.05 5.04 -1.08; Si -8.91 -5.42 -1.03; O -2.51 -4.83 9.01; Si 0.00 2.26 -10.29; Si -3.88 -5.29 8.32; O -6.97 -3.03 7.42; O 4.67 -2.83 9.14; Si 4.25 2.12 9.61; Si -2.19 3.58 -9.93; Si 6.68 3.05 8.00; O 5.74 2.24 9.02; O -0.06 -0.34 10.92; O 4.06 0.60 10.13; Si 3.37 -2.62 10.07; Si -1.23 -4.49 9.94; Si 9.26 5.84 1.15; Si -4.44 -0.09 -10.12; Si 2.31 3.68 -10.26; O -0.75 2.16 10.97; Mo -0.01 5.00 -10.05; Si 5.68 5.66 -7.87; Si -7.87 -2.32 -7.72; Si -2.21 -4.08 -10.31; Mo 4.55 -2.97 -10.06; Mo -4.44 -2.92 -10.15; Si 2.23 -4.13 -10.45; O -6.71 -1.21 9.23; Si -4.52 3.77 9.86; Si -5.34 -1.27 10.09; O -9.72 -5.76 2.12; Si 6.18 -1.18 -9.68; Si 0.49 5.42 10.18; Si -7.79 -1.96 8.29; Si 4.55 2.52 -10.41; Si -4.42 2.41 -10.53; Mo 9.06 4.98 -5.54; O -1.77 -3.48 11.11; Si -8.97 -5.47 -5.57; Si 0.08 -5.58 -10.50; O -4.69 2.40 10.72; O 3.84 -1.54 11.23; Si 7.97 4.35 -7.87; Mo -7.83 -4.82 -7.77; Si 4.38 0.13 -11.22; O 4.10 3.11 10.89; O 0.99 4.24 11.24; Mo 4.52 5.05 -9.97; O -4.98 -5.73 9.42; O 9.09 5.50 5.79; O 3.00 -3.86 11.08; Si -4.35 -5.42 -9.92; Mo 6.78 1.12 -10.08; O -0.61 -5.74 10.76; O -5.12 -2.66 10.87; O 7.91 3.81 8.69; O -5.55 -0.15 11.29; Si 6.84 3.68 -10.00; Si -6.77 -4.16 -10.33; O -7.03 -5.29 11.20; Si -9.00 -5.48 -9.82; Mo 9.14 5.02 -10.11; O 8.89 5.03 10.84"}, "notes_on_the_results": {"doubts": ["The clean interface is only metastable. ", "In r²SCAN, at the interface, the cell without the guest is magnetic, which may be an artefact."]}, "run_times": ["relaxations with the learned potential PET-MAD, which propose the guest's sites, 3 runs (81 to 260 atoms): 55 to 2,895 s each on 16 vCPUs (AMD EPYC, Intel Xeon).", "r²SCAN relaxation, 3 runs (81 atoms): 50 to 138 s each on 8 vCPUs (AMD EPYC, Intel Xeon).", "r²SCAN single point, with a search for lower electronic states, in the DFT code, 4 runs (81 atoms): 229 to 414 s each on 8 vCPUs (AMD EPYC, Intel Xeon).", "PBEsol stresses of the perfect crystal, for its lattice, in the DFT code (3 atoms): 20 s on 16 vCPUs (AMD EPYC).", "PBEsol single point, with a search for lower electronic states, in the DFT code, 4 runs (81 atoms): 78 to 133 s each on 8 vCPUs (AMD EPYC).", "RPBE stresses of the perfect crystal, for its lattice, in the DFT code (3 atoms): 19 s on 16 vCPUs (AMD EPYC).", "RPBE single point, with a search for lower electronic states, in the DFT code, 4 runs (81 atoms): 99 to 173 s each on 8 vCPUs (AMD EPYC).", "r²SCAN relaxation, 15 runs (260 atoms): 267 to 1,407 s each on 16 vCPUs (AMD EPYC, AMD EPYC 9755, Intel Xeon).", "r²SCAN single point, with a search for lower electronic states, in the DFT code, 2 runs (260 atoms): 102 to 262 s each on one H200.", "r²SCAN single point, with a search for lower electronic states, in the DFT code, 7 runs (260 atoms): 661 to 3,293 s each on 32 vCPUs (AMD EPYC, Intel Xeon).", "PBEsol single point, with a search for lower electronic states, in the DFT code, 5 runs (260 to 432 atoms): 20 to 135 s each on one H100.", "PBEsol single point, with a search for lower electronic states, in the DFT code, 2 runs (260 atoms): 39 to 122 s each on one H200.", "RPBE single point, with a search for lower electronic states, in the DFT code, 5 runs (260 to 432 atoms): 22 to 161 s each on one H100.", "RPBE single point, with a search for lower electronic states, in the DFT code, 2 runs (260 atoms): 56 to 138 s each on one H200.", "r²SCAN relaxation, 8 runs (260 to 432 atoms): 17 to 65 s each on one H100.", "r²SCAN single point, with a search for lower electronic states, in the DFT code, 5 runs (260 to 432 atoms): 45 to 321 s each on one H100.", "rev-vdW-DF2 stresses of the perfect crystal, for its lattice, in the DFT code (3 atoms): 36 s on 16 vCPUs (Intel Xeon).", "rev-vdW-DF2 single point, with a search for lower electronic states, in the DFT code, 2 runs (81 atoms): 112 to 117 s each on 8 vCPUs (AMD EPYC).", "rev-vdW-DF2 single point, with a search for lower electronic states, in the DFT code, 2 runs (432 atoms): 22 to 34 s each on one H100."]}